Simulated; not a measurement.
{"formula": "HfRhGe2", "space_group": "Pbam", "property": "relaxed structure and formation energy", "method": {"name": "r²SCAN", "program": "dft", "known_error": "On alloys and other crystals with few anions or none in our tests, it missed measured formation enthalpies by 0.05 eV per atom and volumes by 1.5% on average. Its competing phases and elements may have used any of our builds. Put on one zero, their energies agreed within 0.13 meV per atom in nine of ten, but about one magnetic run in fifty ended in another state."}, "notes": ["A learned potential took the relaxation's first steps, and DFT finished it. No distortion of lower symmetry was looked for, except any that an order of spins or orbitals brings, so the crystal may be unstable against one.", "The values with spin–orbit coupling rest on a further run, with no atom moved. All the others leave it out.", "The hull is built from a list of measured and predicted phases of these elements, in the same method. Most of those were relaxed by a learned potential and then loosely by DFT, which in a few left the potential's cell as it was.", "In our tests the cohesive energies of 22 transition metals missed by 0.4 eV per atom on average, and a compound carries its elements' errors in proportion.", "The states at the Fermi level are averaged over about 0.1 eV.", "A label such as Hf1 counts that element's sites, in the structure's order.", "The formation energy is relative to hcp Hf, fcc Rh and diamond Ge.", "Our list of phases has no other structure of this formula, so none was compared."], "values": {"formation_energy_eV_per_atom": -0.653, "energy_above_hull_meV_per_atom": 48, "cohesive_energy_eV_per_atom": 5.54, "band_gap_eV": 0.0, "states_at_fermi_level_per_eV_per_atom": 0.53, "unenhanced_sommerfeld_coefficient_mJ_per_K2_per_mol_of_atoms": 1.24, "density_g_per_cm3": 10.94, "volume_Å3_per_atom": 16.2, "magnetic_order": "none", "formation_energy_with_spin_orbit_eV_per_atom": -0.65, "band_gap_with_spin_orbit_eV": 0.0, "states_at_fermi_level_with_spin_orbit_per_eV_per_atom": 0.53, "dimensions_of_bonding": 3, "is_polar": false, "nearest_neighbours_Å": {"Ge–Ge": 2.42, "Rh–Ge": 2.48, "Hf–Ge": 2.73}, "neighbours": {"Hf1": "7 Ge at 2.78 to 2.97 Å, 6 Rh (2 at 3.06, 2 at 3.14 and 2 at 3.25 Å) and 4 Hf (2 at 3.45 and 2 at 3.47 Å)", "Hf2": "8 Ge at 2.73 to 3.03 Å, 4 Rh at 3.05 to 3.25 Å and 3 Hf (1 at 3.30, 1 at 3.45 and 1 at 3.47 Å)", "Rh1": "6 Ge (2 at 2.53, 2 at 2.56 and 2 at 2.58 Å), 2 Rh at 2.82 Å and 4 Hf (2 at 3.11 and 2 at 3.14 Å) [distorted icosahedron]", "Rh2": "6 Ge at 2.48 to 2.62 Å, 1 Rh at 2.82 Å and 5 Hf at 3.05 to 3.25 Å [distorted icosahedron]", "Ge1": "2 Rh at 2.50 Å, 1 Ge at 2.52 Å and 6 Hf (1 at 2.84 and 5 at 2.85 Å)", "Ge2": "4 Rh (2 at 2.56 and 2 at 2.60 Å) and 5 Hf at 2.73 to 2.97 Å", "Ge3": "2 Rh at 2.48 Å, 1 Ge at 2.49 Å and 4 Hf (2 at 2.88 and 2 at 2.92 Å)", "Ge4": "4 Rh (2 at 2.58 and 2 at 2.62 Å) and 2 Hf at 2.76 Å", "Ge5": "1 Ge at 2.42 Å, 3 Rh (1 at 2.49, 1 at 2.53 and 1 at 2.59 Å) and 3 Hf (1 at 2.78, 1 at 2.95 and 1 at 3.03 Å)"}, "lowest_mixture_of_other_formulas": [{"formula": "HfRhGe", "space_group": "Pnma", "share_of_atoms": 0.75, "formation_energy_eV_per_atom": -0.935, "structure_is_from": "the Materials Project"}, {"formula": "Ge", "share_of_atoms": 0.25}], "energy_above_that_mixture_meV_per_atom": 48}, "measured": ["Measured at an unlisted temperature: a = 9.310 Å, b = 10.465 Å and c = 8.053 Å (Journal of Alloys and Compounds 368, 51, 2004; COD 1533957). The relaxed volume is 0.9% smaller. In the measured cell, the relaxed fractional coordinates put every atom within 0.10 Å of its measured place.", "Measured: volume 16.35 Å³/atom (diffraction)."], "structure": {"cell": {"a": 9.283, "b": 10.486, "c": 7.987}, "sites": [["Hf", "4g", 0.1631, 0.1819, 0], ["Hf", "8i", 0.1693, 0.4528, 0.2447], ["Rh", "4e", 0, 0, 0.2474], ["Rh", "8i", 0.0997, 0.7459, 0.2518], ["Ge", "4g", 0.0406, 0.6146, 0], ["Ge", "4g", 0.1338, 0.8997, 0], ["Ge", "4h", 0.044, 0.6122, 0.5], ["Ge", "4h", 0.1381, 0.9062, 0.5], ["Ge", "8i", 0.1548, 0.1831, 0.3483]], "relaxed_in": "r²SCAN", "before_relaxation": {"source": "a measured one from the Crystallography Open Database", "space_group": "Pbam", "cell": {"a": 9.31, "b": 10.465, "c": 8.053}, "sites": [["Hf", "4g", 0.164, 0.1835, 0], ["Hf", "8i", 0.1674, 0.4536, 0.245], ["Rh", "4e", 0, 0, 0.2445], ["Rh", "8i", 0.0999, 0.7473, 0.25], ["Ge", "4g", 0.031, 0.6162, 0], ["Ge", "4g", 0.1253, 0.901, 0], ["Ge", "4h", 0.0477, 0.6123, 0.5], ["Ge", "4h", 0.1379, 0.9049, 0.5], ["Ge", "8i", 0.1573, 0.1827, 0.3479]]}}, "notes_on_the_results": {"notes": ["The relaxed crystal is itself among the listed phases, one from the Materials Project, and the Materials Project or the COD lists a sample in its space group.", "No lower state came from starting with parallel or opposed spins."]}, "run_times": {"relaxation_and_ground_state": ["The learned potential PET-MAD, first guess at the structure, which DFT may not use (48 atoms): 12 s on 4 vCPUs (Intel Xeon).", "r²SCAN single point, 8 runs (48 atoms): from 70 s (48 k-points, light settings) to 8.1 min (54 k-points, spin-polarised, light settings) on 4 vCPUs, summing to 26 min.", "r²SCAN single point, 4 runs (48 atoms): from 4 s (120 k-points) to 7 s (54 k-points, spin-polarised, light settings) on one H100 GPU, summing to 21 s.", "r²SCAN single point, 3 runs (spin-polarised, light settings): from 47 s (48 atoms, 54 k-points) to 2.0 min (96 atoms, 24 k-points) on 16 vCPUs (AMD EPYC), summing to 3.8 min.", "r²SCAN relaxation (48 atoms, 54 k-points, 7 steps): 74 s on 16 vCPUs (AMD EPYC).", "r²SCAN single point with band energies (48 atoms, 72 k-points, bands at 90 k-points): 90 s on 16 vCPUs (AMD EPYC).", "r²SCAN single point with density of states (48 atoms, 36 k-points, 288-point k-mesh for the density of states): 40 s on 16 vCPUs (AMD EPYC).", "r²SCAN+SOC single point with density of states (48 atoms, 36 k-points, 288-point k-mesh for the density of states): 4.8 min on 16 vCPUs (Intel Xeon).", "Together these used 5.0 vCPU-hours and 21 s of an H100."]}}